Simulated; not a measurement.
{"formula": "Fr2NaCmI6", "space_group": "Fm-3m", "property": "refractive index and optical absorption", "method": {"name": "r²SCAN+rVV10 by independent particles, moved to HSE06's gap, without excitons, local fields, phonons or spin–orbit coupling", "program": "dft", "known_error": "We have no test on magnets, and in our tests on 54 other crystals with direct gaps over 1.2 eV, it missed the refractive index measured below the gap by 3% on average."}, "notes": ["Spin–orbit coupling, which is left out, narrows the band gap by an estimated 0.45 eV, and may move the onsets by as much.", "The onsets share the error of HSE06's gap. We have no test on such magnets, and in our tests on four magnetic dioxides of actinides HSE06 missed the measured gap by 0.3 eV on average.", "The remaining notes are on the crystal's structure and ground state.", "Nearly all the compounds of Cm and Fr from which the hull is built are copies of like elements' compounds, so a missing competing phase is likelier than usual.", "The gap of a halide in r²SCAN+rVV10 is typically 25 to 35% too narrow, by our tests.", "With spin–orbit coupling a gap in r²SCAN+rVV10 is usually too narrow, so it needn't be nearer the real one than the gap without.", "r²SCAN+rVV10 can choose the wrong magnetic order, or give one to a crystal that really has none."], "caution": "The crystal's structure or ground state is in some doubt; see the notes after the results.", "values": {"refractive_index_at_long_wavelengths": 1.87, "electronic_permittivity": 3.49, "refractive_index_at_589_nm": 1.92, "abbe_number": 25, "onset_of_direct_absorption_at_1_per_μm_eV": 4.28, "onset_above_band_gap_eV": 0.12, "onset_of_direct_absorption_at_10_per_μm_eV": 5.06, "direct_absorption_at_589_nm_per_μm": 0, "efficiency_of_an_ideal_solar_cell_0.5_μm_thick_by_direct_absorption_percent": 0.0}, "structure": {"cell": {"a": 12.227}, "sites": [["Fr", "8c", 0.25, 0.25, 0.25], ["Na", "4a", 0, 0, 0], ["Cm", "4b", 0.5, 0.5, 0.5], ["I", "24e", 0.2509, 0, 0]], "relaxed_in": "r²SCAN+rVV10", "starting_structure": "a guess, made by putting other elements into another crystal's structure, with its cell estimated from like compounds, by learned potentials and a fit to DFT's volumes"}, "ground_state": {"method": "r²SCAN+rVV10", "program": "dft", "energy_above_hull_meV_per_atom": 2, "magnetic_order": "ferromagnetic", "kind_of_order_is_decided_in_this_method": false}, "notes_on_the_results": {"notes": ["Every transition is moved up by 1.27 eV, which makes the least direct gap 4.16 eV, as in HSE06. That is also its band gap.", "The transition across r²SCAN+rVV10's least direct gap, at Γ, is forbidden or nearly so: its Kane energy 2|p|²/m is under 0.01 eV. The first transition at that point whose mean Kane energy is 1 eV or more lies 0.77 eV higher.", "Up to 11 eV, the mean ε₂, smoothed by 0.1 eV, has peaks of 2.7 at 5.3 eV, 3.6 at 6.5 eV and 6.2 at 8.5 eV.", "In a magnet one shift for all transitions is crude, and those within an ion's own shell, which colour many such crystals, are missing. If p, d or f levels of Cm and I form a band edge, spin–orbit coupling mixes them, which can brighten a weak or forbidden transition, though not one that parity forbids. r²SCAN+rVV10 misplaces the f levels of Cm, so the transitions from or to them are unreliable.", "The remaining notes are on the crystal's structure and ground state.", "The magnetic order is undecided, since the lowest states are too close to rank with confidence. The spins lie 8.6 Å or more apart and hardly couple, so they would be paramagnetic at all but the lowest temperatures."]}, "run_times": {"this_property": ["HSE06 single point with band energies (10 atoms, 16 k-points, bands at 2 k-points, spin-polarised): 2.0 min on 32 vCPUs (Intel Xeon).", "r²SCAN+rVV10 single point with independent-particle optics, 2 runs (10 atoms, 108 k-points, spin-polarised): 2.9 min (1 k-point for the optics, 41 empty bands) and 17 min (87 empty bands, k·p interpolation between the k-points) on 4 vCPUs (Intel Xeon).", "Together these used 2.4 vCPU-hours."]}}